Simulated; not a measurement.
{"material": "amorphous SiO₂/largely crystalline HfO₂ with an oxide layer of 75% Sr and 25% Ta", "family": "dipole layers between amorphous silica and largely crystalline hafnia", "design": {"dopant": "Sr", "codopant": "Ta", "share": 25}, "added_cations_1e14_per_cm2": {"Sr": 5.44, "Ta": 1.81}, "method": "Learned potentials made this structure. NEP89 quenched the two films, and PET-MAD relaxed them, and then, with every mass set to 25 u, melted the middle of the stack at 5000 K, held it at 3200 K for 4.5 ps, cooled it to 1400 K in 9 ps and then to 100 K, and relaxed it. r²SCAN at 500 eV (PAW, Γ point, dipole correction) then relaxed it for up to 12 steps, towards 0.12 eV/Å. Atoms tagged 0 stayed where the potentials put them, and those tagged 2 moved as one body. The undoped stacks' and crystalline oxides' values were calculated beforehand in the DFT code, with the same PAW files. A threshold shift is the vacuum step of a blank, which is the same stack with a layer of HfO₂, less this stack's.", "check_against_measurements": "This method missed its check: for six elements, differences between mean shifts were 0.32 V off, where 0.25 was allowed and predicting no change gives 0.44. That supports a large change's direction, and not its size. The other quantities are unchecked. Measured with Sr alone, in other stacks: the most negative of five caps of unknown dose (Kirsch et al., Applied Physics Letters, 2008), whose shifts were 0.25 to 0.6 V in size (Sivasubramani et al., VLSI Symposium 2007).", "limits": "There is no silicon channel, gate metal or fixed charge, and the layer was put at the interface by hand. The potentials have no explicit long-range electrostatics. PET-MAD's energies favour large dipoles more than r²SCAN's do, so it probably exaggerates differences between layers. The slab's free faces can set its gap. The melt's height is fixed by an assumed volume for each oxide, which the added thickness mostly repeats.", "note": "This is one small glass. Its step scatters from glass to glass by 0.6 to 1.2 V, depending on the layer, so only the mean of many is a prediction. A state's shares are as the DFT code divides it among the atoms, and another division would give other shares.", "zero_of_the_shifts": "The blank only adds HfO₂ to HfO₂, which should shift nothing, yet its vacuum step lies 0.26 ± 0.05 V from that of the stack with no layer, for an unknown cause. So the zero of these shifts is unsure by about that much, and those from the blank were mostly more negative than the measured ones.", "threshold_shift_of_all_cells_V": {"mean": -0.908, "standard_error": 0.078, "cells": 128, "mean_from_the_stack_with_no_layer": -0.643}, "r2SCAN": {"vacuum_step_hafnia_less_silica_eV": -0.328, "slab_gap_eV": 4.03, "highest_filled_state_shares": {"O": 0.93, "Si": 0.0, "Hf": 0.06, "Sr": 0.01, "Ta": 0.0}, "lowest_empty_state_shares": {"O": 0.54, "Si": 0.11, "Hf": 0.06, "Sr": 0.06, "Ta": 0.23}, "threshold_shift_V": -1.332, "largest_force_left_eV_per_angstrom": 0.224, "dopants": {"Sr": {"effective_coordination_number": 5.43, "oxygen_bond_angstrom": 2.52, "share_of_its_oxygens_on_Si": 0.54, "share_of_its_oxygens_on_Hf": 0.62}, "Ta": {"effective_coordination_number": 5.46, "oxygen_bond_angstrom": 1.965, "share_of_its_oxygens_on_Si": 0.25, "share_of_its_oxygens_on_Hf": 0.75}}, "Si_O_Si_bridges": 42, "oxygens_on_one_Si": 12, "O_O_bonds": 0}, "structure_from_the_learned_potentials": {"cell_angstrom": [10.5, 10.5, 29.0], "elements": "O O O O O O Si O O O O Si O Si O O O O O O Si Si O O O Si O O Si Si O O Si O O O Si Si O O O Si O Si O Si O O O O O Si Si Si O O Si Si O Si O Si O Si O O O Si O O O Si O Hf Hf O O Hf O Hf Hf O O Hf O O Hf O O O O O Hf Hf Hf O O O O O O Hf O Hf O O O Hf O Hf O Hf Hf Hf O O Hf O O O O O O Hf O O O O O O O O Hf O O O Hf Hf O O Hf Hf O O Sr Ta Sr O Sr Ta O O O O O O Sr O O O O Sr Sr", "tags": "0111001010010010101010111001010000101100101101000110011100100100110111011222112211222222211111112221222212221112211111212111122211211221212221111111111111111111111", "positions_angstrom": [[5.513, 0.102, 5.4], [9.463, 0.699, 9.652], [10.127, 6.893, 11.999], [5.83, 6.843, 10.477], [1.048, 9.253, 6.163], [4.401, 6.578, 8.288], [4.347, 3.318, 9.482], [0.268, 1.223, 5.359], [4.226, 5.818, 12.554], [9.171, 1.807, 7.345], [7.974, 6.078, 5.23], [8.313, 0.055, 10.621], [6.774, 4.021, 6.209], [9.333, 6.546, 7.972], [3.713, 0.72, 12.43], [2.059, 8.61, 8.477], [2.293, 10.384, 10.46], [5.366, 3.629, 8.29], [9.712, 6.535, 9.54], [2.837, 3.448, 8.85], [5.085, 7.661, 9.265], [8.251, 4.642, 6.009], [4.704, 4.397, 10.598], [7.749, 6.568, 15.237], [2.213, 5.659, 14.551], [6.03, 10.327, 8.414], [4.247, 4.987, 6.246], [6.761, 0.025, 9.885], [10.263, 1.562, 8.497], [2.458, 8.838, 9.989], [8.074, 7.434, 7.418], [4.642, 2.486, 5.991], [9.298, 1.867, 5.725], [9.106, 3.44, 5.287], [5.614, 1.024, 14.253], [2.879, 0.58, 5.899], [9.529, 8.438, 12.244], [3.895, 9.466, 15.387], [4.71, 0.629, 7.873], [7.489, 8.835, 5.304], [4.314, 1.829, 10.184], [4.408, 0.924, 6.283], [1.611, 7.64, 10.727], [4.063, 1.335, 13.934], [7.22, 0.104, 7.36], [5.51, 5.51, 11.482], [5.75, 8.758, 8.177], [9.016, 5.047, 7.398], [2.831, 7.26, 6.343], [1.174, 5.017, 10.52], [8.708, 8.953, 10.906], [1.318, 0.357, 6.279], [1.547, 7.996, 7.07], [1.554, 3.528, 9.906], [4.262, 8.687, 14.013], [0.247, 2.956, 9.167], [7.268, 7.373, 5.984], [4.265, 6.544, 6.666], [8.458, 8.367, 13.507], [5.257, 3.793, 6.678], [1.049, 0.831, 7.816], [8.911, 7.613, 15.001], [5.643, 7.14, 6.024], [7.098, 10.354, 5.748], [8.068, 0.636, 12.086], [4.055, 8.566, 10.184], [0.276, 7.023, 7.352], [3.05, 1.224, 11.03], [6.75, 5.03, 12.296], [1.978, 2.469, 11.109], [8.124, 0.929, 5.087], [0.414, 6.473, 10.632], [0.466, 4.519, 18.268], [0.358, 1.951, 23.483], [0.359, 7.206, 23.481], [5.611, 3.104, 23.904], [2.023, 10.084, 20.321], [6.292, 1.037, 16.353], [9.113, 8.356, 23.906], [9.11, 9.791, 22.377], [0.216, 0.582, 19.692], [8.986, 9.793, 20.232], [2.104, 8.354, 23.907], [7.358, 7.208, 23.486], [7.358, 0.702, 21.896], [3.858, 0.702, 21.894], [2.109, 4.54, 22.384], [5.609, 8.355, 23.913], [9.109, 5.914, 23.854], [3.929, 5.041, 18.176], [5.547, 10.289, 20.241], [7.065, 5.136, 18.019], [5.574, 3.771, 18.354], [2.152, 8.425, 18.076], [7.72, 0.958, 19.821], [2.141, 7.308, 19.83], [7.362, 3.428, 22.089], [3.859, 5.953, 21.899], [0.362, 5.945, 21.901], [9.234, 0.66, 18.147], [0.36, 3.419, 22.092], [3.858, 7.204, 23.485], [5.606, 0.664, 23.851], [2.108, 9.789, 22.376], [4.204, 7.612, 18.177], [0.359, 8.669, 22.083], [2.112, 5.912, 23.855], [5.61, 4.544, 22.38], [2.169, 3.863, 16.457], [3.548, 0.824, 19.821], [5.643, 7.563, 20.17], [5.608, 9.792, 22.382], [9.113, 4.542, 22.383], [7.487, 6.23, 19.669], [3.828, 10.027, 18.365], [9.073, 5.015, 20.227], [2.354, 3.642, 18.408], [5.638, 4.891, 20.226], [2.107, 3.101, 23.912], [7.932, 1.741, 15.664], [3.859, 3.427, 22.095], [9.3, 7.292, 19.146], [6.921, 10.3, 18.096], [3.927, 6.249, 19.822], [2.2, 4.773, 20.202], [9.108, 0.661, 23.85], [3.86, 8.676, 22.096], [0.358, 0.695, 21.898], [1.715, 1.776, 18.999], [9.333, 2.008, 20.196], [7.358, 5.954, 21.902], [4.081, 2.631, 19.227], [8.899, 9.1, 18.066], [9.109, 3.103, 23.909], [5.607, 5.913, 23.854], [5.143, 4.965, 15.12], [7.359, 1.958, 23.479], [0.376, 6.039, 19.621], [7.358, 8.676, 22.095], [2.108, 0.659, 23.848], [3.858, 1.954, 23.48], [0.768, 5.313, 16.147], [3.232, 0.46, 15.021], [0.461, 9.444, 18.283], [1.857, 7.901, 13.687], [3.732, 4.746, 14.05], [5.727, 6.905, 16.313], [7.077, 7.873, 18.182], [9.028, 3.188, 17.781], [5.524, 8.952, 18.785], [5.287, 9.564, 16.26], [5.3, 2.644, 16.675], [6.927, 2.397, 18.779], [1.069, 6.813, 17.575], [3.599, 2.88, 13.776], [9.73, 4.271, 15.697], [5.98, 9.559, 12.532], [2.672, 8.656, 16.077], [0.184, 9.41, 12.761], [8.896, 8.927, 16.019], [10.405, 7.009, 14.959], [9.346, 0.392, 14.272], [7.631, 4.296, 14.44]]}, "structure_after_r2SCAN": {"cell_angstrom": [10.5, 10.5, 29.0], "elements": "O O O O O O Si O O O O Si O Si O O O O O O Si Si O O O Si O O Si Si O O Si O O O Si Si O O O Si O Si O Si O O O O O Si Si Si O O Si Si O Si O Si O Si O O O Si O O O Si O Hf Hf O O Hf O Hf Hf O O Hf O O Hf O O O O O Hf Hf Hf O O O O O O Hf O Hf O O O Hf O Hf O Hf Hf Hf O O Hf O O O O O O Hf O O O O O O O O Hf O O O Hf Hf O O Hf Hf O O Sr Ta Sr O Sr Ta O O O O O O Sr O O O O Sr Sr", "tags": "0111001010010010101010111001010000101100101101000110011100100100110111011222112211222222211111112221222212221112211111212111122211211221212221111111111111111111111", "positions_angstrom": [[5.513, 0.102, 5.4], [9.466, 0.724, 9.628], [10.082, 7.003, 11.956], [5.72, 6.868, 10.537], [1.048, 9.253, 6.163], [4.401, 6.578, 8.288], [4.34, 3.358, 9.495], [0.268, 1.223, 5.359], [4.136, 5.809, 12.68], [9.171, 1.807, 7.345], [7.974, 6.078, 5.23], [8.29, 0.112, 10.56], [6.774, 4.021, 6.209], [9.333, 6.546, 7.972], [3.668, 0.791, 12.404], [2.059, 8.61, 8.477], [2.263, 10.419, 10.448], [5.366, 3.629, 8.29], [9.706, 6.555, 9.532], [2.837, 3.448, 8.85], [5.064, 7.667, 9.286], [8.251, 4.642, 6.009], [4.606, 4.454, 10.603], [7.731, 6.8, 15.131], [2.021, 6.036, 14.243], [6.03, 10.327, 8.414], [4.247, 4.987, 6.246], [6.732, 0.088, 9.867], [10.263, 1.562, 8.497], [2.447, 8.878, 9.979], [8.074, 7.434, 7.418], [4.642, 2.486, 5.991], [9.298, 1.867, 5.725], [9.106, 3.44, 5.287], [5.64, 1.195, 14.105], [2.879, 0.58, 5.899], [9.477, 8.552, 12.131], [3.852, 9.778, 15.326], [4.71, 0.629, 7.873], [7.489, 8.835, 5.304], [4.298, 1.857, 10.172], [4.408, 0.924, 6.283], [1.607, 7.682, 10.724], [4.097, 1.555, 13.824], [7.22, 0.104, 7.36], [5.347, 5.543, 11.585], [5.75, 8.758, 8.177], [9.016, 5.047, 7.398], [2.831, 7.26, 6.343], [1.148, 5.05, 10.496], [8.673, 9.016, 10.773], [1.318, 0.357, 6.279], [1.547, 7.996, 7.07], [1.541, 3.562, 9.884], [4.314, 8.931, 14.016], [0.248, 2.977, 9.122], [7.268, 7.373, 5.984], [4.265, 6.544, 6.666], [8.336, 8.54, 13.321], [5.257, 3.793, 6.678], [1.049, 0.831, 7.816], [8.802, 7.913, 14.829], [5.643, 7.14, 6.024], [7.098, 10.354, 5.748], [8.048, 0.735, 11.999], [4.043, 8.642, 10.147], [0.276, 7.023, 7.352], [3.017, 1.273, 11.002], [6.679, 5.06, 12.247], [1.924, 2.49, 11.082], [8.124, 0.929, 5.087], [0.403, 6.512, 10.638], [0.461, 4.844, 17.847], [0.242, 2.335, 23.135], [0.243, 7.59, 23.133], [5.495, 3.488, 23.557], [1.905, 10.438, 19.953], [6.304, 1.407, 16.237], [8.996, 8.739, 23.558], [8.993, 10.174, 22.029], [0.107, 0.987, 19.345], [8.873, 10.203, 19.909], [1.987, 8.737, 23.559], [7.242, 7.591, 23.138], [7.242, 1.085, 21.549], [3.742, 1.085, 21.546], [1.992, 4.924, 22.036], [5.493, 8.739, 23.566], [8.993, 6.297, 23.507], [3.834, 5.384, 17.846], [5.421, 10.684, 19.894], [7.039, 5.392, 17.687], [5.472, 4.133, 17.905], [2.04, 8.834, 17.913], [7.614, 1.346, 19.49], [2.041, 7.648, 19.588], [7.246, 3.812, 21.742], [3.742, 6.336, 21.551], [0.246, 6.328, 21.554], [9.143, 1.042, 17.822], [0.244, 3.802, 21.744], [3.742, 7.587, 23.138], [5.49, 1.047, 23.503], [1.991, 10.172, 22.028], [4.088, 7.936, 17.883], [0.242, 9.052, 21.735], [1.995, 6.295, 23.508], [5.494, 4.928, 22.032], [2.339, 4.295, 15.972], [3.445, 1.199, 19.49], [5.51, 7.937, 19.884], [5.492, 10.176, 22.034], [8.996, 4.926, 22.035], [7.382, 6.541, 19.333], [3.693, 10.362, 18.083], [8.989, 5.344, 19.854], [2.304, 3.996, 18.066], [5.555, 5.242, 19.846], [1.99, 3.484, 23.564], [7.876, 2.141, 15.434], [3.743, 3.81, 21.747], [9.201, 7.648, 18.891], [6.918, 10.559, 17.883], [3.839, 6.598, 19.489], [2.102, 5.091, 19.833], [8.991, 1.045, 23.502], [3.743, 9.059, 21.749], [0.242, 1.078, 21.55], [1.632, 2.156, 18.646], [9.199, 2.426, 19.838], [7.241, 6.338, 21.554], [4.019, 2.991, 18.879], [8.792, 9.424, 17.827], [8.993, 3.487, 23.562], [5.491, 6.297, 23.506], [5.012, 5.256, 15.205], [7.243, 2.341, 23.131], [0.293, 6.375, 19.27], [7.242, 9.059, 21.747], [1.991, 1.042, 23.5], [3.741, 2.337, 23.132], [0.676, 5.753, 15.807], [3.243, 0.772, 14.965], [0.33, 9.822, 17.991], [1.909, 8.236, 13.498], [3.496, 4.831, 14.34], [5.647, 7.352, 15.923], [6.969, 8.146, 17.904], [8.968, 3.565, 17.476], [5.422, 9.287, 18.483], [5.245, 9.878, 16.217], [5.101, 2.914, 16.302], [6.766, 2.599, 18.193], [0.962, 7.19, 17.351], [3.621, 3.071, 13.601], [9.751, 4.586, 15.364], [5.967, 9.771, 12.452], [2.567, 8.991, 15.908], [0.098, 9.577, 12.615], [8.719, 9.268, 15.771], [10.331, 7.417, 14.799], [9.305, 0.69, 14.096], [7.495, 4.508, 14.358]]}, "run_times": ["melt and quench of 2 cells with the learned potential PET-MAD, 64 runs (163 atoms): 2,571 to 5,003 s each on 4 vCPUs (AMD EPYC, Intel Xeon).", "r²SCAN relaxation, 128 runs (163 atoms): 130 to 856 s each on 16 vCPUs (AMD EPYC, Intel Xeon).", "HSE06 single point, 4 runs (163 atoms): 419 to 709 s each on 16 vCPUs (AMD EPYC, Intel Xeon)."]}